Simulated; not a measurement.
{"material": "amorphous SiO₂/largely crystalline HfO₂ with an oxide layer of 75% Pr and 25% Ba", "family": "dipole layers between amorphous silica and largely crystalline hafnia", "design": {"dopant": "Ba", "codopant": "Pr", "share": 75}, "added_cations_1e14_per_cm2": {"Ba": 1.81, "Pr": 5.44}, "method": "Learned potentials made this structure. NEP89 quenched the two films, and PET-MAD relaxed them, and then, with every mass set to 25 u, melted the middle of the stack at 5000 K, held it at 3200 K for 4.5 ps, cooled it to 1400 K in 9 ps and then to 100 K, and relaxed it. r²SCAN in our DFT code at 500 eV (PAW, Γ point, dipole correction) then relaxed it for up to 12 steps, towards 0.12 eV/Å. Atoms tagged 0 stayed where the potentials put them, and those tagged 2 moved as one body. The undoped stacks' and crystalline oxides' values were calculated beforehand in our DFT code, with the same PAW files. A threshold shift is the vacuum step of a blank, which is the same stack with a layer of HfO₂, less this stack's. The learned potential is poor for open 4f shells, so it melted La in place of Pr, and only the DFT relaxation tells the two apart. There Pr is trivalent, with its 4f electrons held in the core, so their levels are left out of the gap.", "check_against_measurements": "This method missed its check: for six elements, differences between mean shifts were 0.32 V off, where 0.25 was allowed and predicting no change gives 0.44. That supports a large change's direction, and not its size. The other quantities are unchecked. No measured shift was compared for Ba. No measured shift was compared for Pr.", "limits": "There is no silicon channel, gate metal or fixed charge, and the layer was put at the interface by hand. The potentials have no explicit long-range electrostatics. PET-MAD's energies favour large dipoles more than r²SCAN's do, so it probably exaggerates differences between layers. The slab's free faces can set its gap. The melt's height is fixed by an assumed volume for each oxide, which the added thickness mostly repeats.", "note": "This is one small glass. Its step scatters from glass to glass by 0.6 to 1.2 V, depending on the layer, so only the mean of many is a prediction. A state's shares are as our DFT code divides it among the atoms, and another division would give other shares.", "caution": "Some of these results are doubtful; see the notes after them.", "zero_of_the_shifts": "The blank only adds HfO₂ to HfO₂, which should shift nothing, yet its vacuum step lies 0.26 ± 0.05 V from that of the stack with no layer, for an unknown cause. So the zero of these shifts is unsure by about that much, and those from the blank were mostly more negative than the measured ones.", "threshold_shift_of_all_cells_V": {"mean": -0.905, "standard_error": 0.081, "cells": 128, "mean_from_the_stack_with_no_layer": -0.641}, "r2SCAN": {"vacuum_step_hafnia_less_silica_eV": -0.642, "slab_gap_eV": 3.762, "highest_filled_state_shares": {"Si": 0.0, "O": 0.95, "Hf": 0.01, "Pr": 0.03, "Ba": 0.01}, "lowest_empty_state_shares": {"Si": 0.0, "O": 0.4, "Hf": 0.6, "Pr": 0.0, "Ba": 0.0}, "threshold_shift_V": 0.021, "largest_force_left_eV_per_angstrom": 0.1, "dopants": {"Ba": {"effective_coordination_number": 5.03, "oxygen_bond_angstrom": 2.754, "share_of_its_oxygens_on_Si": 0.82, "share_of_its_oxygens_on_Hf": 0.27}, "Pr": {"effective_coordination_number": 6.14, "oxygen_bond_angstrom": 2.44, "share_of_its_oxygens_on_Si": 0.41, "share_of_its_oxygens_on_Hf": 0.67}}, "Si_O_Si_bridges": 42, "oxygens_on_one_Si": 13, "O_O_bonds": 0}, "structure_from_the_learned_potentials": {"cell_angstrom": [10.5, 10.5, 30.0], "elements": "Si O O Si Si O O O O Si O O O Si O Si O Si O O O O Si O Si Si Si Si O O Si O O O Si Si Si Si O O O O Si O O O Si O O O O O O O O Si O O O O O O O O O Si O Si O Si O Si O O O Hf O O Hf O Hf Hf Hf O O Hf Hf O Hf O O O Hf O Hf O O O O O Hf Hf O O Hf O Hf O O O O O O Hf Hf O O Hf O O O O O Hf O Hf O O O Hf O Hf O O O Hf Hf O O Hf O O O O O Pr Pr O Pr O O O O O O O O Ba Pr Ba Pr O Pr", "tags": "0111101011101010110111000111001100110100100001010011111111011110001000012122112121212112222112111121222122111121111221221211222222122112121121211111111111111111111", "positions_angstrom": [[6.169, 8.598, 8.684], [0.616, 10.157, 12.052], [10.229, 3.13, 10.051], [9.674, 10.085, 11.296], [7.59, 6.702, 12.436], [3.147, 6.063, 6.924], [9.416, 4.01, 17.433], [7.966, 6.501, 6.181], [4.781, 7.992, 9.55], [8.509, 1.929, 15.714], [0.971, 2.039, 12.014], [3.481, 0.656, 8.344], [4.235, 7.672, 13.748], [1.668, 5.991, 7.615], [7.541, 8.119, 13.237], [1.436, 3.488, 6.315], [8.49, 10.446, 12.308], [1.784, 0.628, 12.786], [7.749, 8.847, 8.875], [1.322, 2.555, 16.856], [5.156, 1.169, 10.335], [3.41, 3.901, 19.053], [9.06, 3.06, 6.661], [9.16, 4.525, 7.305], [2.323, 1.757, 8.532], [1.258, 3.046, 10.79], [4.856, 6.14, 13.691], [3.444, 4.654, 11.612], [2.502, 4.258, 5.302], [5.231, 5.897, 5.524], [8.662, 7.73, 9.695], [1.819, 4.414, 11.472], [0.892, 1.212, 9.053], [1.892, 6.64, 9.094], [3.418, 7.121, 9.959], [2.259, 1.873, 15.571], [6.396, 6.218, 6.668], [3.742, 8.73, 12.536], [6.425, 4.864, 7.606], [9.197, 1.808, 7.694], [8.735, 5.689, 12.939], [5.918, 7.503, 7.524], [6.14, 3.351, 7.028], [2.119, 2.193, 6.979], [5.834, 2.175, 8.098], [2.534, 2.816, 9.74], [3.899, 4.96, 5.952], [2.649, 9.615, 13.367], [10.445, 3.09, 5.721], [4.702, 3.563, 6.279], [3.588, 5.342, 13.066], [3.266, 1.144, 12.202], [3.925, 5.646, 10.426], [3.236, 0.809, 16.292], [6.108, 6.008, 12.67], [4.683, 1.766, 11.75], [4.445, 3.379, 11.656], [9.173, 0.672, 10.138], [7.493, 2.953, 6.146], [5.158, 5.622, 15.171], [7.749, 6.936, 10.787], [9.719, 8.616, 10.557], [5.145, 9.443, 12.179], [9.209, 6.753, 8.512], [0.376, 6.528, 6.694], [5.028, 0.92, 8.763], [0.889, 4.971, 15.877], [9.854, 1.72, 9.177], [5.696, 10.062, 8.263], [9.309, 6.097, 7.064], [1.32, 4.409, 7.675], [0.099, 3.695, 16.379], [7.276, 10.073, 22.88], [8.446, 7.167, 16.004], [2.022, 2.337, 24.646], [5.526, 3.709, 23.17], [5.791, 8.254, 17.066], [5.2, 5.824, 18.001], [3.778, 6.292, 24.273], [9.2, 1.145, 20.29], [2.025, 3.707, 23.173], [5.359, 7.592, 18.938], [9.025, 8.959, 23.173], [5.521, 9.857, 21.136], [5.528, 5.147, 24.696], [7.41, 0.01, 20.609], [0.107, 5.014, 20.607], [7.274, 7.547, 22.689], [0.278, 6.294, 24.273], [0.273, 7.546, 22.688], [9.025, 7.588, 24.646], [9.16, 9.263, 21.065], [6.778, 10.01, 13.246], [5.527, 10.397, 24.696], [2.072, 2.21, 18.981], [3.95, 9.188, 18.975], [8.956, 6.252, 21.078], [8.889, 3.809, 20.949], [2.022, 7.587, 24.648], [4.03, 1.4, 19.213], [2.025, 8.958, 23.174], [7.277, 6.294, 24.272], [3.77, 7.546, 22.69], [7.488, 6.625, 18.967], [0.276, 1.044, 24.271], [0.275, 10.072, 22.882], [0.47, 0.413, 20.859], [9.89, 2.746, 15.221], [2.112, 1.539, 20.909], [7.231, 4.042, 18.95], [0.272, 2.295, 22.686], [2.47, 7.425, 16.532], [1.992, 4.65, 21.192], [8.771, 2.691, 19.01], [7.226, 5.314, 20.598], [9.025, 10.397, 24.696], [3.769, 2.295, 22.687], [5.383, 2.932, 19.033], [0.277, 4.823, 22.883], [2.026, 10.396, 24.697], [1.937, 9.362, 21.017], [5.523, 2.339, 24.642], [1.147, 0.388, 18.919], [3.796, 5.309, 20.585], [2.028, 5.146, 24.698], [3.776, 1.045, 24.271], [9.023, 2.339, 24.642], [3.776, 4.822, 22.883], [5.523, 7.588, 24.644], [9.026, 3.709, 23.17], [8.559, 1.504, 17.29], [7.276, 1.045, 24.269], [3.775, 10.071, 22.883], [0.277, 6.555, 19.38], [3.29, 6.75, 19.39], [5.525, 8.959, 23.172], [3.695, 10.408, 20.53], [7.271, 2.298, 22.686], [5.461, 3.952, 20.93], [9.004, 7.775, 19.631], [9.027, 5.147, 24.696], [8.252, 0.577, 14.872], [7.276, 4.824, 22.88], [5.56, 6.499, 20.746], [9.812, 8.717, 18.101], [3.329, 5.178, 16.761], [7.17, 5.406, 16.728], [6.845, 1.57, 19.489], [1.649, 8.301, 18.546], [5.302, 3.232, 17.124], [5.821, 10.202, 15.002], [5.927, 1.535, 12.794], [1.483, 1.151, 14.34], [3.156, 3.131, 15.112], [0.387, 3.284, 19.413], [7.42, 3.072, 15.272], [2.965, 7.946, 11.314], [8.755, 3.075, 12.686], [5.269, 2.107, 15.162], [10.48, 6.978, 14.537], [7.874, 9.252, 16.73], [7.266, 9.118, 19.234], [3.97, 9.078, 15.888]]}, "structure_after_r2SCAN": {"cell_angstrom": [10.5, 10.5, 30.0], "elements": "Si O O Si Si O O O O Si O O O Si O Si O Si O O O O Si O Si Si Si Si O O Si O O O Si Si Si Si O O O O Si O O O Si O O O O O O O O Si O O O O O O O O O Si O Si O Si O Si O O O Hf O O Hf O Hf Hf Hf O O Hf Hf O Hf O O O Hf O Hf O O O O O Hf Hf O O Hf O Hf O O O O O O Hf Hf O O Hf O O O O O Hf O Hf O O O Hf O Hf O O O Hf Hf O O Hf O O O O O Pr Pr O Pr O O O O O O O O Ba Pr Ba Pr O Pr", "tags": "0111101011101010110111000111001100110100100001010011111111011110001000012122112121212112222112111121222122111121111221221211222222122112121121211111111111111111111", "positions_angstrom": [[6.169, 8.598, 8.684], [0.546, 10.159, 11.951], [10.182, 3.134, 10.01], [9.59, 10.06, 11.255], [7.445, 6.663, 12.396], [3.147, 6.063, 6.924], [8.966, 3.768, 17.345], [7.966, 6.501, 6.181], [4.771, 7.993, 9.532], [8.139, 1.679, 15.617], [0.946, 2.027, 11.952], [3.481, 0.656, 8.344], [4.122, 7.664, 13.744], [1.668, 5.991, 7.615], [7.442, 8.082, 13.201], [1.436, 3.488, 6.315], [8.37, 10.419, 12.224], [1.676, 0.605, 12.732], [7.749, 8.847, 8.875], [0.892, 2.328, 16.766], [5.094, 1.187, 10.332], [2.91, 3.639, 18.826], [9.06, 3.06, 6.661], [9.16, 4.525, 7.305], [2.323, 1.757, 8.532], [1.202, 3.054, 10.75], [4.685, 6.111, 13.65], [3.358, 4.661, 11.529], [2.502, 4.258, 5.302], [5.231, 5.897, 5.524], [8.62, 7.703, 9.697], [1.736, 4.445, 11.373], [0.892, 1.212, 9.053], [1.892, 6.64, 9.094], [3.414, 7.112, 9.934], [1.892, 1.751, 15.506], [6.396, 6.218, 6.668], [3.664, 8.71, 12.505], [6.425, 4.864, 7.606], [9.197, 1.808, 7.694], [8.546, 5.6, 12.881], [5.918, 7.503, 7.524], [6.14, 3.351, 7.028], [2.119, 2.193, 6.979], [5.834, 2.175, 8.098], [2.515, 2.829, 9.722], [3.899, 4.96, 5.952], [2.558, 9.606, 13.303], [10.445, 3.09, 5.721], [4.702, 3.563, 6.279], [3.416, 5.38, 12.966], [3.223, 1.188, 12.316], [3.915, 5.617, 10.344], [2.909, 0.713, 16.21], [5.944, 6.021, 12.633], [4.609, 1.781, 11.74], [4.372, 3.391, 11.64], [9.145, 0.644, 10.079], [7.493, 2.953, 6.146], [4.883, 5.447, 15.089], [7.647, 6.924, 10.748], [9.666, 8.574, 10.564], [5.049, 9.425, 12.117], [9.209, 6.753, 8.512], [0.376, 6.528, 6.694], [5.028, 0.92, 8.763], [0.483, 4.758, 15.862], [9.854, 1.72, 9.177], [5.696, 10.062, 8.263], [9.309, 6.097, 7.064], [1.32, 4.409, 7.675], [-0.323, 3.477, 16.316], [6.752, 9.72, 22.685], [7.987, 6.888, 15.927], [1.498, 1.985, 24.45], [5.002, 3.356, 22.975], [5.323, 7.96, 16.921], [4.737, 5.526, 17.947], [3.254, 5.94, 24.078], [8.698, 0.81, 20.114], [1.502, 3.355, 22.977], [4.873, 7.342, 18.791], [8.501, 8.607, 22.978], [5.0, 9.465, 20.905], [5.005, 4.795, 24.501], [6.898, -0.3, 20.416], [-0.389, 4.721, 20.44], [6.75, 7.195, 22.493], [-0.246, 5.942, 24.078], [-0.251, 7.194, 22.493], [8.502, 7.236, 24.451], [8.64, 8.933, 20.876], [6.673, 9.962, 13.234], [5.004, 10.045, 24.5], [1.607, 1.941, 18.873], [3.436, 8.956, 18.711], [8.464, 5.961, 20.895], [8.382, 3.51, 20.797], [1.499, 7.235, 24.453], [3.559, 1.16, 19.158], [1.501, 8.606, 22.979], [6.754, 5.941, 24.077], [3.247, 7.194, 22.494], [6.988, 6.363, 18.821], [-0.248, 0.692, 24.075], [-0.248, 9.719, 22.687], [-0.037, 0.051, 20.649], [9.5, 2.54, 15.13], [1.573, 1.204, 20.773], [6.762, 3.768, 18.815], [-0.252, 1.943, 22.491], [2.053, 7.274, 16.325], [1.498, 4.366, 20.998], [8.287, 2.402, 18.891], [6.719, 5.049, 20.452], [8.502, 10.045, 24.501], [3.245, 1.943, 22.492], [4.91, 2.673, 18.858], [-0.246, 4.471, 22.688], [1.503, 10.044, 24.502], [1.428, 8.999, 20.814], [4.999, 1.986, 24.446], [0.744, 0.07, 18.738], [3.299, 5.042, 20.386], [1.505, 4.793, 24.502], [3.252, 0.692, 24.076], [8.499, 1.986, 24.447], [3.252, 4.47, 22.687], [5.0, 7.236, 24.449], [8.502, 3.357, 22.975], [8.155, 1.225, 17.176], [6.753, 0.693, 24.074], [3.251, 9.719, 22.688], [-0.195, 6.266, 19.216], [2.802, 6.504, 19.221], [5.001, 8.607, 22.976], [3.175, 10.082, 20.337], [6.748, 1.946, 22.49], [4.947, 3.673, 20.743], [8.547, 7.466, 19.43], [8.503, 4.795, 24.501], [7.997, 0.304, 14.779], [6.753, 4.472, 22.685], [5.055, 6.235, 20.6], [9.366, 8.451, 17.927], [2.942, 4.981, 16.571], [6.729, 5.108, 16.667], [6.35, 1.284, 19.324], [1.179, 8.009, 18.369], [4.899, 3.027, 16.96], [5.527, 10.102, 14.937], [5.867, 1.524, 12.757], [1.17, 1.012, 14.262], [2.745, 3.032, 15.034], [-0.108, 2.965, 19.301], [7.031, 2.793, 15.182], [2.926, 7.912, 11.278], [8.465, 2.996, 12.623], [4.854, 1.921, 14.999], [10.114, 6.856, 14.657], [7.398, 8.978, 16.596], [6.802, 8.855, 19.011], [3.596, 8.972, 15.827]]}, "notes_on_the_results": {"known_limit": "Where our DFT code holds a lanthanide's 4f shell in the core, it uses pslibrary's PAW files with an added f projector. That projector was set by agreement with VASP, so a repeat in VASP isn't wholly independent. "}, "run_times": ["melt and quench of 2 cells with the learned potential PET-MAD, 64 runs (163 atoms): 4,009 to 5,451 s each on 4 vCPUs (AMD EPYC).", "r²SCAN relaxation in our DFT code, 128 runs (163 atoms): 138 to 1,197 s each on 16 vCPUs (AMD EPYC, Intel Xeon).", "HSE06 single point in our DFT code, 4 runs (163 atoms): 580 to 788 s each on 16 vCPUs (AMD EPYC)."]}